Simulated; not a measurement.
{"formula": "Y3Zn2In4", "space_group": "C2/m", "property": "plasma frequency and Fermi velocity", "method": {"name": "r²SCAN", "program": "The DFT code and BoltzTraP2 26.3.1", "known_error": "In our tests on 28 metals, its plasma frequencies missed the measured ones by 13% in the median and were mostly too high, most of all in the magnets Fe and FeSn, at 1.7 and 2.6 times the measured."}, "notes": ["BoltzTraP2 interpolated the bands from 770 irreducible k-points. The sums over the Fermi surface are at 300 K, without spin–orbit coupling. The plasma frequency is Drude's, unscreened. All electrons are taken to have one mean free path λ, which isn't calculated. Correlations that make electrons heavier are left out."], "values": {"plasma_frequency_eV": 4.0, "rms_fermi_velocity_1e5_m_per_s": 5.57, "resistivity_times_mean_free_path_1e-16_ohm_m2": 18.3, "lowest_plasma_frequency_eV": 3.65, "highest_plasma_frequency_eV": 4.41, "resistivity_times_mean_free_path_along_best_axis_1e-16_ohm_m2": 15.3, "resistivity_times_mean_free_path_along_worst_axis_1e-16_ohm_m2": 22.0}, "structure": {"cell": {"a": 10.949, "b": 4.717, "c": 8.95, "beta": 114.21}, "sites": [["Y", "2a", 0, 0, 0], ["Y", "4i", 0.3352, 0, 0.3369], ["Zn", "4i", 0.3847, 0, 0.7136], ["In", "4i", 0.0589, 0, 0.3832], ["In", "4i", 0.2803, 0, 0.934]], "relaxed_in": "r²SCAN", "starting_structure": "a calculated one from the Alexandria database"}, "ground_state": {"method": "r²SCAN", "program": "dft", "energy_above_hull_meV_per_atom": 42, "magnetic_order": "none"}, "notes_on_the_results": {"notes": ["The plasma frequency is 4.41 eV at 6° from the normal to the bc plane, 3.89 along b and 3.65 at 6° from c, with a root mean square of 4.00. On their own k-mesh, these sums have 0.46 states per eV and atom at the Fermi level.", "The resistivity times λ is 15.3 × 10⁻¹⁶ Ω m² at 7° from the normal to the bc plane, 18.8 along b and 22.0 at 7° from c, with a harmonic mean of 18.3."]}, "run_times": {"this_property": ["r²SCAN single point with band energies, 5 runs (9 atoms, 240 k-points): from 10 s (bands at 116 k-points) to 24 s (bands at 320 k-points) on 16 vCPUs, summing to 94 s.", "BoltzTraP2, band interpolation and Boltzmann transport, 3 runs (9 atoms, 7 bands): from 4 s (116 irreducible k-points) to 7 s (770 irreducible k-points) on 4 vCPUs (Intel Xeon), summing to 16 s.", "Together these used 26 vCPU-minutes."]}}